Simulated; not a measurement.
{"formula": "Mn13Si3", "space_group": "P4mm", "property": "a calculation that gave no result", "of": {"calculation": "the Boltzmann equation for a magnet"}, "method": {"name": "An attempt at harmonic phonons and their coupling to each spin's electrons by linear response in PBEsol, without spin–orbit coupling, and then at the Boltzmann equation", "program": "dft"}, "notes": ["The remaining notes are on the crystal's structure and ground state.", "r²SCAN can give a metal moments that are too large, or that the real one lacks, and can choose the wrong order.", "r²SCAN's large moments on Mn made several metals' volumes over 5% too large in our tests."], "caution": "The crystal's structure or ground state is in some doubt; see the notes after the results.", "structure": {"cell": {"a": 5.304, "c": 7.131}, "sites": [["Mn", "1a", 0, 0, 0], ["Mn", "1a", 0, 0, 0.4734], ["Mn", "1b", 0.5, 0.5, 0.5038], ["Mn", "2c", 0.5, 0, 0.9878], ["Mn", "4d", 0.2473, 0.2473, 0.7359], ["Mn", "4d", 0.2571, 0.2571, 0.2426], ["Si", "1b", 0.5, 0.5, 0.9826], ["Si", "2c", 0.5, 0, 0.4899]], "relaxed_in": "r²SCAN", "starting_structure": "a calculated one, made by putting other elements into a structure from the Materials Project or the Crystallography Open Database and relaxing it with the learned potential PET-OMat"}, "ground_state": {"method": "r²SCAN", "program": "dft", "energy_above_hull_meV_per_atom": 60, "magnetic_order": "antiferromagnetic", "kind_of_order_is_decided_in_this_method": false}, "notes_on_the_results": {"notes": ["It was stopped before it finished.", "The remaining notes are on the crystal's structure and ground state.", "The crystal's relaxation began in space group Pm-3m with 16 atoms in the primitive cell, and didn't keep that symmetry.", "The magnetic order is undecided, since the lowest states are too close to rank with confidence."]}, "run_times": {"this_calculation": ["PBEsol single point (32 atoms, 32 k-points, spin-polarised): 26 s on 4 vCPUs (Intel Xeon).", "PBEsol single point (32 atoms, 256 k-points, spin-polarised): 17 s on 16 vCPUs (AMD EPYC).", "PBEsol relaxation (32 atoms, 100 k-points, spin-polarised, 8 steps): 72 s on 16 vCPUs (Intel Xeon).", "PBEsol DFPT electron–phonon coupling with its ground state and Boltzmann resistivity, unfinished (32 atoms, 72 k-points, 9-point q-mesh, spin-polarised): 20 h on 60 vCPUs (Intel Xeon).", "Together these used 1200 vCPU-hours."]}}